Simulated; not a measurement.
{"formula": "Y3Ru2Sn3", "space_group": "C2/m", "property": "electric field gradients and quadrupole couplings", "method": {"name": "r²SCAN", "program": "dft", "known_error": "In our tests on 74 crystals, 83 quadrupole couplings of various elements lay typically 10% from the measured ones, and within 25% four times in five, though small ones can be far off."}, "notes": ["The gradients are for atoms at rest. Vzz is the tensor's principal value of largest size. A coupling is the size of eQVzz/h, for the isotope's tabulated quadrupole moment Q (Stone, IAEA, INDC(NDS)-0833, 2021). A site's number counts its element's sites in the structure's order.", "Spin–orbit coupling is left out, which can move the gradients at and beside Sn. In our tests it moved some heavy elements' by next to nothing, and Bi's in Bi₂Se₃ by over half."], "caution": "Some of these results are doubtful; see the notes after them.", "values": {"sites": {"Y1": {"Vzz_1e21_V_per_m2": -10.8, "asymmetry": 0.77}, "Y2": {"Vzz_1e21_V_per_m2": -6.77, "asymmetry": 0.06}, "Ru": {"Vzz_1e21_V_per_m2": 15.8, "asymmetry": 0.61, "Vzz_axis": "towards a neighbouring Y", "isotope": "101Ru", "quadrupole_coupling_size_MHz": 175, "highest_NQR_line_MHz": 49.5}, "Sn1": {"Vzz_1e21_V_per_m2": -18.6, "asymmetry": 0.52}, "Sn2": {"Vzz_1e21_V_per_m2": 24.5, "asymmetry": 0.92}}}, "structure": {"cell": {"a": 15.948, "b": 4.688, "c": 5.167, "beta": 100.54}, "sites": [["Y", "2a", 0, 0, 0], ["Y", "4i", 0.1679, 0, 0.5821], ["Ru", "4i", 0.2091, 0, 0.1022], ["Sn", "2d", 0, 0.5, 0.5], ["Sn", "4i", 0.3639, 0, 0.9301]], "relaxed_in": "r²SCAN", "starting_structure": "a calculated one from the Alexandria database"}, "ground_state": {"method": "r²SCAN", "program": "dft", "energy_above_hull_meV_per_atom": 115, "magnetic_order": "none"}, "notes_on_the_results": {"notes": ["By Löwdin's projections, Ru's d orbitals hold 7.63 electrons, and dxy + dx²−y² − (dxz + dyz)/2 − dz² is −0.18, with z along the axis of Vzz. These counts move charge from anions to cations, so they compare only between sites with like neighbours, and to about 0.03 electron. A positive imbalance makes Vzz more positive, but uneven p orbitals, which aren't counted, often outweigh it.", "At Y1, Y2, Sn1 and Sn2, a coarser mesh of k-points may change the gradient by up to a quarter, or by 0.04 × 10²¹ V/m² where it is small.", "Where the asymmetry is near 1, Vzz's sign and axis say little."]}, "run_times": {"this_property": ["r²SCAN single point with electric field gradients, 2 runs (8 atoms): 19 s (2,304 k-points) and 23 s (960 k-points) on 16 vCPUs.", "r²SCAN single point (8 atoms, 540 k-points): 7 s on 16 vCPUs (AMD EPYC).", "Together these used 13 vCPU-minutes."]}}